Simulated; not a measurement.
{"formula": "CePt", "space_group": "Cmcm", "property": "relaxed structure and ground state", "method": {"name": "r²SCAN+D3", "program": "dft", "in_general": "The crystal is relaxed with density functional theory in a plane-wave PAW code, using r²SCAN+D3, with spin. That is r²SCAN, a meta-GGA functional, with the D3(BJ) correction for dispersion forces. DFT starts from a learned potential's guess (PET-MAD or PET-OMat) where that lies near the starting structure, and from the starting structure too where the guess goes far. A few collinear magnetic orders are tried wherever a moment survives, and the relaxation keeps the starting symmetry unless such an order lowers it. All this is at 0 K, for perfectly ordered crystals, without zero-point energy, spin–orbit coupling or a Hubbard U. D3 adds an attraction between pairs of atoms, whose strength goes by their elements and their numbers of neighbours. It is used with Becke–Johnson damping and without its three-body term. D4 has one, but its pair terms differ too, since they depend on charges and have other fitted numbers. In the binding between layers, chains or molecules, that difference outweighed the triples in about half of 38 crystals that we compared. For some elements the pairs' strength can change abruptly with the number of neighbours, which put steps of up to 75 meV per atom in the energies of their measured crystals as we scaled the cells. Such steps turned up with Cr, Mn, Fe, Co, Ni, Ge, Mo, Tc, Ru, Pd, In, Sn, W, Re, Tl and Pb, though seldom with some of them."}, "notes": ["r²SCAN leaves the 4f electron of trivalent Ce at the Fermi level, which can make an insulator a metal. A partly filled 4f shell has several states in r²SCAN, and a calculation can end in one that is up to 0.1 eV per atom above the lowest."], "values": {"volume_Å3_per_atom": 23.62, "density_g_per_cm3": 11.78, "formation_energy_eV_per_atom": -1.148, "band_gap_eV": 0.0, "magnetic_order": "ferromagnetic", "net_spin_moment_μB_per_formula_unit": 1.04, "largest_atomic_spin_moment_μB": 0.91}, "structure": {"cell": {"a": 3.864, "b": 11.11, "c": 4.401}, "sites": [["Ce", "4c", 0, 0.137, 0.25], ["Pt", "4c", 0, 0.4075, 0.25]], "relaxed_in": "r²SCAN+D3", "starting_structure": "a measured one from the Crystallography Open Database", "before_relaxation": {"space_group": "Cmcm", "cell": {"a": 3.884, "b": 10.845, "c": 4.516}, "sites": [["Ce", "4c", 0, 0.1362, 0.25], ["Pt", "4c", 0, 0.414, 0.25]]}}, "measured": ["Measured at an unlisted temperature: a = 3.884 Å, b = 10.845 Å and c = 4.516 Å (Blanco et al., Journal of Magnetism and Magnetic Materials 108, 51, 1992; COD 1539783). The relaxed volume is 0.7% smaller. In the measured cell, the relaxed fractional coordinates put every atom within 0.07 Å of its measured place. One Pt atom's 2 nearest Pt in the measured crystal lie at a mean of 2.93 Å, and in the relaxed one the same atoms lie at a mean of 3.01 Å. Either the calculation or the measurement may be at fault, since published coordinates are often much less sure than the cell."], "notes_on_the_results": {"notes": ["Relaxed CePt: space group Cmcm, 4 atoms in the primitive cell, 23.62 Å³ per atom, 11.78 g/cm³", "Neighbours: Ce has 7 Pt (4 at 2.97, 1 at 3.00 and 2 at 3.20 Å) and 8 Ce (2 at 3.76 and 6 at 3.86 Å). Pt has 7 Ce (4 at 2.97, 1 at 3.00 and 2 at 3.20 Å) and 2 Pt at 3.01 Å.", "Formation energy: −1.148 eV per atom, from fcc Ce (space group Fm-3m) and fcc Pt (space group Fm-3m).", "Magnetism: ferromagnetic, with a net moment of 1.04 μB per formula unit (μ₀M = 0.258 T). The moments within atomic spheres, whose radii are about 0.4 of each atom's shortest bond and so grow with it, are Ce 0.91 μB.", "This is the lowest state found from ten collinear starts. On the structure relaxed from parallel spins, rougher runs with fewer k-points give the states these energies in meV per Ce, by the share of Ce–Ce pairs that are opposed: parallel, 0; half at 3.75 Å, 1/3 at 3.86 Å and none at 5.88 Å, +5.1; none at 3.75 Å, 2/3 at 3.86 Å and half at 5.88 Å, +5.7; half at 3.75 Å, 1/3 at 3.86 Å and all at 5.88 Å, +5.8; all at 3.75 Å, none at 3.86 Å and all at 5.88 Å, +6.3. With each relaxed and with the full k-points, the best other state lies 4.4 meV per Ce higher. The list leaves out further states, from +6.7 up.", "Band gap (r²SCAN+D3): none, so it is a metal. The density of states at the Fermi level, averaged over about 0.1 eV, is 1.95 per eV per atom. Its spin polarisation is 56%, in favour of the majority spin."]}, "run_times": {"this_calculation": ["r²SCAN+D3 single point, 11 runs: from 21 s (4 atoms, 120 k-points, spin-polarised) to 4.6 min (8 atoms, 160 k-points, spin-polarised, light settings) on 4 vCPUs, summing to 21 min.", "r²SCAN+D3 single point, 2 runs (8 atoms, spin-polarised): 1.8 min (192 k-points, light settings) and 2.4 min (1,080 k-points) on 16 vCPUs (AMD EPYC).", "r²SCAN+D3 relaxation, 3 runs (spin-polarised): from 37 s (4 atoms, 400 k-points, 7 steps) to 10 min (8 atoms, 1,080 k-points, 9 steps) on 16 vCPUs, summing to 13 min.", "r²SCAN+D3 single point with band energies (4 atoms, 2,160 k-points, bands at 358 k-points, spin-polarised): 46 s on 16 vCPUs (AMD EPYC).", "s-dftd3, D3 dispersion energies at several volumes (4 atoms): 2 s on 4 vCPUs (AMD EPYC).", "Together these used 6.3 vCPU-hours."]}}